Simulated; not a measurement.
{"formula": "BaZrS3", "space_group": "Pnma", "property": "formation and cohesive energy", "units": {"formation energy": "eV per atom", "cohesive energy": "eV per atom"}, "notes": ["These energies are for 0 K, without zero-point motion, and without spin–orbit coupling unless their method names it.", "The starting structure is a calculated one from the Materials Project, with 20 atoms in the primitive cell.", "A method without structure_from relaxed the crystal itself. Its time sums all of its runs on this crystal, with any search of magnetic orders. A method with structure_from starts from that ground state, whose runs its time leaves out, and so does one with relaxed_again_from, which then relaxes the crystal by its own method. Runs on elements and free atoms, which many crystals share, are mostly left out too. Machines differ, so like runs' times can differ severalfold. K-points are counted before symmetry."], "calculated": {"the local density approximation": [{"method": "LDA", "program": "our DFT code", "notes": ["Its PAW files were made for PBE, and in tests two programs' LDA formation energies typically differed by 0.01 eV per atom, and by 0.02 in oxides."], "values": {"formation energy": -1.946}, "vCPU_hours": 0.33, "longest_run": "Our DFT code, LDA single point (20 atoms, 128 k-points): 50 s on 4 vCPUs (Intel Xeon)"}], "GGAs": [{"method": "BLYP", "program": "our DFT code", "values": {"formation energy": -1.938}, "vCPU_hours": 0.21, "longest_run": "Our DFT code, BLYP single point (20 atoms, 72 k-points): 43 s on 4 vCPUs (Intel Xeon)"}, {"method": "PBE", "program": "VASP 6.6.1", "values": {"formation energy": -1.856}}, {"method": "PBE", "program": "our DFT code", "values": {"formation energy": -1.862}, "vCPU_hours": 0.25, "longest_run": "Our DFT code, PBE single point (20 atoms, 72 k-points): 48 s on 4 vCPUs (Intel Xeon)"}, {"method": "PBEsol", "program": "our DFT code", "values": {"formation energy": -1.901}, "vCPU_hours": 0.34, "longest_run": "Our DFT code, PBEsol single point (20 atoms, 128 k-points): 54 s on 4 vCPUs (Intel Xeon)"}, {"method": "PBEsol", "program": "VASP 6.6.1", "values": {"formation energy": -1.896}}, {"method": "revPBE", "program": "our DFT code", "values": {"formation energy": -1.788}, "vCPU_hours": 0.17, "longest_run": "Our DFT code, revPBE relaxation (20 atoms, 24 k-points, 5 steps): 47 s on 4 vCPUs (Intel Xeon)"}, {"method": "RPBE", "program": "our DFT code", "values": {"formation energy": -1.777}, "vCPU_hours": 0.23, "longest_run": "Our DFT code, RPBE relaxation (20 atoms, 24 k-points, 5 steps): 48 s on 4 vCPUs (Intel Xeon)"}], "GGAs with dispersion forces": [{"method": "BEEF-vdW", "program": "VASP 6.6.1", "values": {"formation energy": -1.907}}, {"method": "optB86b-vdW", "program": "VASP 6.6.1", "values": {"formation energy": -1.98}}, {"method": "optB88-vdW", "program": "VASP 6.6.1", "values": {"formation energy": -2.033}}, {"method": "PBE+D3", "program": "our DFT code", "values": {"formation energy": -1.936}, "vCPU_hours": 0.2, "longest_run": "Our DFT code, PBE+D3 single point (20 atoms, 90 k-points): 45 s on 4 vCPUs (Intel Xeon)"}, {"method": "rev-vdW-DF2", "program": "VASP 6.6.1", "values": {"formation energy": -1.973}}, {"method": "revPBE+D3", "program": "our DFT code", "values": {"formation energy": -1.951}, "vCPU_hours": 0.18, "longest_run": "Our DFT code, revPBE+D3 relaxation (20 atoms, 24 k-points, 5 steps): 45 s on 4 vCPUs (Intel Xeon)"}, {"method": "rVV10", "program": "VASP 6.6.1", "values": {"formation energy": -1.958}}, {"method": "vdW-DF-cx", "program": "VASP 6.6.1", "values": {"formation energy": -1.965}}, {"method": "vdW-DF2", "program": "VASP 6.6.1", "values": {"formation energy": -2.059}}, {"method": "vdW-DF3-opt2", "program": "VASP 6.6.1", "values": {"formation energy": -1.978}}], "meta-GGAs": [{"method": "LAK", "program": "VASP 6.6.1", "values": {"formation energy": -2.131}}, {"method": "MS2", "program": "VASP 6.6.1", "values": {"formation energy": -2.02}}, {"method": "revTPSS", "program": "VASP 6.6.1", "notes": ["In our tests this functional took one or more elements, which it isn't run on, to energies that seem too low by over 0.1 eV per atom. A compound could do the same."], "values": {"formation energy": -1.941}}, {"method": "r²SCAN", "program": "our DFT code", "values": {"formation energy": -2.139, "cohesive energy": 5.46}, "vCPU_hours": 0.21, "longest_run": "Our DFT code, r²SCAN single point (20 atoms, 24 k-points, spin-polarised): 30 s on 4 vCPUs (Intel Xeon Platinum 8488C)", "notes_on_the_results": {"notes": ["Its formation energy is from bcc Ba (space group Im-3m), ω-Zr (space group P6/mmm, lower in r²SCAN than its usual form) and orthorhombic S₈ (space group Fddd)."]}}, {"method": "r²SCAN", "program": "VASP 6.6.1", "values": {"formation energy": -2.144, "cohesive energy": 5.44}, "notes_on_the_results": {"notes": ["Its formation energy is from bcc Ba (space group Im-3m), ω-Zr (space group P6/mmm, lower in r²SCAN than its usual form) and orthorhombic S₈ (space group Fddd)."]}}, {"method": "r²SCAN", "program": "ABINIT 10.8.3", "values": {"formation energy": -2.137}, "notes_on_the_results": {"notes": ["Its formation energy is from bcc Ba (space group Im-3m), ω-Zr (space group P6/mmm, lower in r²SCAN than its usual form) and orthorhombic S₈ (space group Fddd)."]}}, {"method": "r²SCAN+D3", "program": "our DFT code", "values": {"formation energy": -2.165}, "vCPU_hours": 0.37, "longest_run": "Our DFT code, r²SCAN+D3 single point (20 atoms, 90 k-points): 46 s on 4 vCPUs (Intel Xeon)"}, {"method": "r²SCAN+D4", "program": "our DFT code", "values": {"formation energy": -2.157}, "vCPU_hours": 0.21, "longest_run": "Our DFT code, r²SCAN+D4 single point (20 atoms, 72 k-points): 58 s on 4 vCPUs (Intel Xeon)"}, {"method": "r²SCAN+rVV10", "program": "our DFT code", "values": {"formation energy": -2.162, "cohesive energy": 5.65}, "vCPU_hours": 0.25, "longest_run": "Our DFT code, r²SCAN+rVV10 single point (20 atoms, 24 k-points, spin-polarised): 24 s on 4 vCPUs (AMD EPYC)", "notes_on_the_results": {"notes": ["Its formation energy is from bcc Ba (space group Im-3m), ω-Zr (space group P6/mmm, lower in r²SCAN+rVV10 than its usual form) and orthorhombic S₈ (space group Fddd)."]}}, {"method": "r²SCAN-L", "program": "VASP 6.6.1", "notes": ["In our tests this functional took one or more elements, which it isn't run on, to energies that seem too low by over 0.1 eV per atom. A compound could do the same."], "values": {"formation energy": -2.081}}, {"method": "SCAN", "program": "VASP 6.6.1", "values": {"formation energy": -2.15}}], "hybrid functionals": [{"method": "B3LYP", "program": "our DFT code", "values": {"formation energy": -2.116}, "vCPU_hours": 0.89, "longest_run": "Our DFT code, B3LYP relaxation (20 atoms, 18 k-points, 4 steps): 79 s on 16 vCPUs (AMD EPYC)"}, {"method": "HSE06", "program": "our DFT code", "values": {"formation energy": -2.045}, "vCPU_hours": 0.9, "longest_run": "Our DFT code, HSE06 relaxation (20 atoms, 18 k-points, 4 steps): 77 s on 16 vCPUs (AMD EPYC)"}, {"method": "HSE06", "program": "VASP 6.6.1", "values": {"formation energy": -2.036}}, {"method": "HSE06+D3", "program": "our DFT code", "values": {"formation energy": -2.135}, "vCPU_hours": 1.1, "longest_run": "Our DFT code, HSE06+D3 relaxation (20 atoms, 18 k-points, 5 steps): 1.9 min on 16 vCPUs (Intel Xeon)"}, {"method": "HSEsol", "program": "our DFT code", "values": {"formation energy": -2.082}, "vCPU_hours": 4.1, "longest_run": "Our DFT code, HSEsol relaxation (20 atoms, 18 k-points, 5 steps): 7.0 min on 16 vCPUs (AMD EPYC)"}, {"method": "PBE0", "program": "our DFT code", "values": {"formation energy": -2.064}, "vCPU_hours": 1.3, "longest_run": "Our DFT code, PBE0 relaxation (20 atoms, 18 k-points, 4 steps): 2.1 min on 16 vCPUs (Intel Xeon)"}, {"method": "r²SCAN0", "program": "our DFT code", "values": {"formation energy": -2.236}, "vCPU_hours": 1.7, "longest_run": "Our DFT code, r²SCAN0 single point with band energies (20 atoms, 32 k-points, bands at 4 k-points): 1.8 min on 32 vCPUs (AMD EPYC)"}, {"method": "r²SCANh", "program": "our DFT code", "values": {"formation energy": -2.18}, "vCPU_hours": 0.75, "longest_run": "Our DFT code, r²SCANh relaxation (20 atoms, 18 k-points, 3 steps): 41 s on 16 vCPUs (AMD EPYC)"}]}, "without_a_value": [{"methods": ["AM05 in VASP"], "why": "It gave no result. The electrons did not reach self-consistency."}, {"methods": ["OFR2 in VASP"], "why": "Our set-up doesn't run it."}]}